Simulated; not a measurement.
{"formula": "EuHfGe2O7", "space_group": "C2", "property": "plasma frequency and Fermi velocity", "method": {"name": "r²SCAN", "program": "The DFT code and BoltzTraP2 26.3.1", "known_error": "In our tests on 28 metals, its plasma frequencies missed the measured ones by 13% in the median and were mostly too high, most of all in the magnets Fe and FeSn, at 1.7 and 2.6 times the measured."}, "notes": ["BoltzTraP2 interpolated the bands from 1107 irreducible k-points. The sums over the Fermi surface are at 300 K, without spin–orbit coupling. The plasma frequency is Drude's, unscreened. All electrons are taken to have one mean free path λ, which isn't calculated. Correlations that make electrons heavier are left out.", "r²SCAN puts europium's filled 4f states too high, so the real crystal may be a semiconductor, with no Fermi surface.", "These are the figures of the magnetic order that is given, and can change much with that order.", "The remaining notes are on the crystal's structure and ground state.", "r²SCAN can make the volume of a compound of divalent Eu 5% too small.", "r²SCAN can choose the wrong magnetic order in a metal."], "caution": "Some of these results are doubtful; see the notes after them.", "values": {"plasma_frequency_eV": 0.64, "rms_fermi_velocity_1e5_m_per_s": 1.34, "resistivity_times_mean_free_path_1e-16_ohm_m2": 351, "lowest_plasma_frequency_eV": 0.61, "highest_plasma_frequency_eV": 0.67, "resistivity_times_mean_free_path_along_best_axis_1e-16_ohm_m2": 325, "resistivity_times_mean_free_path_along_worst_axis_1e-16_ohm_m2": 378, "spin_polarisation_of_current_percent": -3}, "structure": {"cell": {"a": 7.178, "b": 8.823, "c": 4.856, "beta": 100.32}, "sites": [["Eu", "2a", 0, 0, 0], ["Hf", "2a", 0, 0.595, 0], ["Ge", "4c", 0.2169, 0.2716, 0.4267], ["O", "2b", 0, 0.1935, 0.5], ["O", "4c", 0.1208, 0.778, 0.2632], ["O", "4c", 0.1787, 0.4395, 0.2335], ["O", "4c", 0.2173, 0.6272, 0.7838]], "relaxed_in": "r²SCAN", "starting_structure": "a calculated one from the Open Quantum Materials Database"}, "ground_state": {"method": "r²SCAN", "program": "dft", "energy_above_hull_meV_per_atom": 23, "magnetic_order": "ferromagnetic", "kind_of_order_is_decided_in_this_method": false}, "notes_on_the_results": {"notes": ["The plasma frequency is 0.67 eV at 2° from c, 0.65 at 2° from the normal to the bc plane and 0.61 along b, with a root mean square of 0.64.", "The resistivity times λ is 325 × 10⁻¹⁶ Ω m² at 4° from c, 354 at 4° from the normal to the bc plane and 378 along b, with a harmonic mean of 351.", "The mean plasma frequency is 0.45 eV for the majority spin and 0.46 eV for the minority spin, which add in squares. In these sums the two spins have 0.11 and 0.01 states per eV and atom, with root-mean-square velocities of 0.96 and 3.81 × 10⁵ m/s. With one relaxation time, the current's spin polarisation is 3%, in favour of the minority spin.", "In this method it has few carriers, whose number rests on a slight overlap of the bands, so these figures are only rough.", "The remaining notes are on the crystal's structure and ground state.", "Going by its formulas, the lowest mixture of competing phases holds more trivalent Eu than the crystal does. r²SCAN binds that ion too weakly, and so puts the crystal too low against that mixture.", "The magnetic order is undecided, since the lowest states are too close to rank with confidence.", "r²SCAN puts europium's filled 4f states too high, which often closes a gap, and then makes its magnetic order unreliable. In that functional the crystal's electrons nearly fill whole bands, so the real one may well be a semiconductor.", "Spin–orbit coupling takes the ground state's density of states at the Fermi level from 0.14 to 0.00 per eV per atom."]}, "run_times": {"this_property": ["r²SCAN single point with band energies, 5 runs (11 atoms, 640 k-points, spin-polarised): from 58 s (bands at 399 k-points) to 1.9 min (bands at 1,107 k-points) on 16 vCPUs (Intel Xeon), summing to 6.2 min.", "BoltzTraP2, band interpolation and Boltzmann transport, 3 runs (11 atoms, 9 bands): from 6 s (165 irreducible k-points) to 9 s (1,107 irreducible k-points) on 4 vCPUs (Intel Xeon), summing to 21 s.", "Together these used 1.7 vCPU-hours."]}}